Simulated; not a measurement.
{"formula": "TaSe2S", "space_group": "Cmcm", "property": "Bader charges", "method": {"name": "r²SCAN+rVV10, with Bader's analysis of the density", "program": "our DFT code", "known_error": "In our tests on over 100 crystals, our DFT code's and VASP's mean charges of an element differed by 0.01 e in the median, and by about 0.3 e at most, in perchlorates, where our DFT code's match a calculation with all the electrons."}, "notes": ["A Bader charge is not an oxidation state: in a salt it's usually smaller, and in an alloy it also counts how the atoms share the space.", "Our own script averages the atoms' charges, and gives any maximum of the density on a bond between two like atoms of a non-metal or metalloid to those atoms.", "Electrons between the atoms, as in an electride, count as an atom's unless the density has a maximum there.", "The values leave out spin–orbit coupling."], "values": {"mean_charges_e": {"Ta": 1.89, "Se": -0.57, "S": -0.74}, "mean_basin_volumes_Å3": {"Ta": 12.3, "Se": 23.9, "S": 23.1}}, "structure": {"cell": {"a": 3.342, "b": 12.319, "c": 8.089}, "sites": [["Ta", "4c", 0, 0.2374, 0.25], ["Se", "8f", 0, 0.1448, 0.5696], ["S", "4c", 0, 0.5951, 0.25]], "relaxed_in": "r²SCAN+rVV10", "starting_structure": "a calculated one from the Alexandria database"}, "ground_state": {"method": "r²SCAN+rVV10", "program": "our DFT code", "energy_above_hull_meV_per_atom": 91, "magnetic_order": "none"}, "run_times": {"this_property": ["Our DFT code, r²SCAN+rVV10 single point with Bader charges (8 atoms, 480 k-points): 34 s on 4 vCPUs (Intel Xeon)."]}}